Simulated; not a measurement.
{"material": "amorphous Ta₂O₅", "defect": "Br in place of O", "method": "These results are calculated by density functional theory, in the hybrid HSE06 unless a key names another functional. The film is modelled by 6 periodic cells, with no surface, which were chosen from 8 for a low energy and a wide gap. First the learned potential PET-MAD-S 1.6 quenched them from the melt at about 70 K/ps, with springs to keep hot anions from pairing. r²SCAN then aged each by keeping whichever of over 100 local disturbances lowered it, and r²SCAN+rVV10 relaxed it to zero stress. Plain r²SCAN then relaxed its atoms once more. Each site is a random O atom of a cell. The film only relaxes about the defect, and isn't melted or annealed with it, so an impurity that was there during growth may be bonded otherwise. Our plane-wave PAW DFT code relaxed each charge at fixed volume and spin, first in r²SCAN (500 eV) from distorted starts and from the neighbouring charges' structures, and then in HSE06 (450 eV) from the best of those, at Γ. Spin–orbit coupling and zero-point motion are left out. Charged cells have Kumagai and Oba's correction, and vertical levels that of Gake et al., both in our own code, with the film's dielectric constants from perturbation theory in r²SCAN, at Γ in one to three of its cells.", "known_error": "In our tests, mostly on vacancies, H and main-group guests in oxides and nitrides, a site's thermodynamic level in HSE06 moved by 0.05 eV in VASP at the same structures (root mean square), by 0.2 in a cell four times as large, and by 0.2 with 60% more starts, which moved a mean of six sites by 0.1. Most hardly moved, and a few by 1 eV or more. Those starts moved HSE06's vertical levels by 0.4 eV, and formation energies in both HSE06 and r²SCAN by 0.2, apart from two sites in Si₃N₄. Where we compared them, HSE06's gaps of such cells lay from about 1.5 eV under measured ones (SiO₂ and AlN) to about 1 over (Nb₂O₅), so whether a level near an edge is in a real film's gap isn't settled.", "check_against_measurements": "In HSE06, eleven vertical levels in amorphous oxides were 0.9 eV from measured absorption, photoemission and detrapping energies (root mean square), which misses our bar of 0.6, though an absorption also has the attraction that these leave out. The error in a change was 1.2 eV, against 2.1 for predicting none. HSE06's thermodynamic levels in two silicate glasses failed against redox potentials in melts: under 80% of pairs were in order, and changes were worse than predicting none. A melt compensates each charge and these cells don't, and the errors follow the defect's charge, by about 1 eV for each unit.", "definitions": "A level is the Fermi level at which two relaxed charges are equal in energy, whatever barrier lies between them. A vertical level keeps the atoms of its first charge, and has no attraction between electron and hole. Each method's edges are its own highest filled and lowest empty levels of the same cell with nothing added. They can be tail states, and they and the film's own traps can lie on the miscoordinated atoms that a fast quench leaves. U is the level at which a charge gains an electron less that at which it loses one. It is given only at sites where every carrier is on or beside the defect, so its mean needn't be the difference of the mean levels. A carrier counts as spread if under about half of it lies in a sphere of 15 atoms' volume. So small a cell can't hold a shallow, hydrogen-like state. A state with no unpaired electron is spin-restricted. Each method has its own state of each charge, which is the lowest that it found, except that one with a spread carrier has to be 0.7 eV lower to count, and one with a carrier trapped elsewhere 0.5 eV. Charges that weren't tried can be lower, as the film itself can trap further carriers. A bond is any contact within 0.45 Å of the covalent radii's sum that no third atom bridges at over 80°. Formation energies have the Fermi level at the method's own valence edge, and exchange atoms with solid Br₂ and O₂ molecules. They leave out what the glass itself gained, where undoing the defect shows a gain. An atom's spin or share is that in its Voronoi cell.", "charges_tried": ["+1", "0", "−1"], "site": "5 of 6", "place_angstrom": [9.81, 6.3, 5.38], "bonds_of_the_O_that_was_there_in_r2scan": "Ta at 1.99, Ta at 2.05, Ta at 2.11 Å", "the_host_cells_atoms_by_number_of_bonds_in_r2scan": {"O": {"2": 46, "3": 28, "4": 1}, "Ta": {"5": 4, "6": 22, "7": 4}}, "structure_before_relaxing_made_from_the_r2scan_host": {"lattice_angstrom": [[11.188, -0.169, 0.145], [-0.169, 11.082, -0.002], [0.145, -0.003, 11.201]], "positions_angstrom": {"O1": [6.1, 0.51, 3.44], "O2": [3.11, 2.19, 7.35], "O3": [4.38, 4.87, 0.02], "O4": [6.13, 5.09, 5.58], "O5": [0.82, 10.47, 2.0], "O6": [4.6, 9.61, 4.82], "O7": [9.09, 10.78, 1.97], "O8": [0.57, 0.98, 8.39], "O9": [0.73, 4.13, 7.54], "O10": [9.71, 7.68, 3.4], "O11": [3.5, 2.63, 1.59], "O12": [9.59, 8.35, 9.29], "O13": [4.01, 9.97, 1.25], "O14": [8.76, 10.92, 9.41], "O15": [4.6, 9.09, 10.07], "O16": [3.33, 5.51, 2.93], "O17": [3.1, 0.1, 9.02], "O18": [5.71, 1.5, 1.23], "O19": [4.59, 2.23, 10.13], "O20": [6.05, 4.83, 8.09], "O21": [6.39, 0.8, 9.21], "O22": [9.71, 0.14, 6.88], "O23": [10.11, 3.0, 6.06], "O24": [3.86, 6.84, 5.2], "O25": [0.37, 4.98, 4.87], "O26": [10.15, 3.55, 3.37], "O27": [6.95, 10.17, 12.5], "O28": [2.79, 3.98, 9.33], "O29": [-0.03, 6.55, 7.56], "O30": [8.14, 2.35, 8.05], "O31": [9.14, 8.61, 0.85], "O32": [0.93, 9.66, 8.52], "O33": [7.57, 3.11, 5.21], "O34": [7.09, 9.66, 7.77], "O35": [0.01, 6.6, 10.35], "O36": [0.49, 1.55, 3.14], "O37": [0.89, 6.17, 2.88], "O38": [8.79, 1.08, 3.94], "O39": [1.52, 7.44, 5.15], "O40": [5.89, 5.18, 2.36], "O41": [2.36, 9.25, 3.44], "O42": [8.45, 7.59, 7.0], "O43": [1.82, 1.86, 10.88], "O44": [2.09, 7.64, 9.39], "O45": [1.74, 10.23, 5.74], "O46": [2.69, 7.3, 1.06], "O47": [7.92, 6.28, 9.79], "O48": [4.79, 10.83, 7.16], "O49": [7.19, 0.45, 6.14], "O50": [6.9, 3.79, 10.48], "O51": [0.43, 8.21, 1.3], "O52": [1.65, 4.66, 0.56], "O53": [2.71, 4.32, 5.5], "O54": [5.72, 6.98, 11.16], "O55": [10.16, 5.57, 1.59], "O56": [7.99, 1.14, 0.3], "O57": [3.09, 0.8, 3.71], "O58": [7.5, 2.82, 2.52], "O59": [0.53, 1.07, 5.44], "O60": [8.24, 5.35, 3.58], "O61": [7.25, 9.03, 10.39], "O62": [5.06, 3.07, 3.88], "O63": [3.33, 8.65, 7.23], "O64": [7.87, 9.23, 5.02], "O65": [10.68, -0.37, -0.19], "O66": [5.18, 7.85, 2.11], "O67": [5.91, 7.12, 8.54], "O68": [3.61, 5.64, 7.52], "O69": [5.64, 2.48, 7.24], "O70": [10.62, 9.77, 4.23], "O71": [2.04, 9.85, 10.88], "O72": [10.64, 8.9, 6.71], "O73": [8.71, 4.79, 7.34], "O74": [5.92, 7.94, 6.22], "Ta75": [8.67, 10.23, 11.2], "Ta76": [4.54, 1.67, 2.87], "Ta77": [6.48, 2.0, 10.72], "Ta78": [6.83, 4.14, 3.71], "Ta79": [2.9, 3.38, -0.1], "Ta80": [3.0, 8.69, 5.35], "Ta81": [2.57, 3.99, 7.44], "Ta82": [1.21, 0.3, 10.06], "Ta83": [7.77, 7.99, 8.67], "Ta84": [10.18, 5.46, 3.55], "Ta85": [0.65, 6.26, 0.85], "Ta86": [8.11, 0.46, 7.83], "Ta87": [3.06, 9.19, 9.05], "Ta88": [5.53, 8.94, 0.55], "Ta89": [11.35, 10.69, 7.07], "Ta90": [5.21, 6.3, 6.72], "Ta91": [6.24, 5.57, 9.9], "Ta92": [4.51, 6.12, 1.58], "Ta93": [7.18, 3.6, 6.96], "Ta94": [10.26, 9.18, 2.29], "Ta95": [4.57, 1.22, 8.19], "Ta96": [10.3, 2.02, 4.45], "Ta97": [7.61, 0.88, 2.38], "Ta98": [10.47, 4.8, 6.7], "Ta99": [0.14, 7.77, 8.89], "Ta100": [9.44, 8.26, 5.37], "Ta101": [1.36, 0.01, 3.9], "Ta102": [2.2, 5.79, 4.43], "Ta103": [6.16, 9.85, 5.91], "Ta104": [2.3, 9.15, 1.49], "Br105": [9.81, 6.3, 5.38]}}, "gap_in_hse06_ev": 4.89, "gap_in_r2scan_ev": 3.77, "levels": [{"charges": "+1/0", "above_valence_edge_in_hse06_ev": 4.1, "below_conduction_edge_in_hse06_ev": 0.79, "above_valence_edge_in_r2scan_ev": 3.32, "notes_on_hse06": ["Here a carrier lies mainly on the film's atoms beyond the defect's first neighbours at charge 0, in a trap that the film has anyway or that the defect made."]}, {"charges": "0/−1", "above_valence_edge_in_hse06_ev": 4.23, "below_conduction_edge_in_hse06_ev": 0.66, "above_valence_edge_in_r2scan_ev": 3.45, "notes_on_hse06": ["Here a carrier lies mainly on the film's atoms beyond the defect's first neighbours at charge 0 and −1, in a trap that the film has anyway or that the defect made."]}], "states_in_hse06": [{"charge": "+1", "unpaired_electrons": 0, "lowest_of_the_charges_tried_at_fermi_levels": "below 4.10 eV", "formation_energy_in_r2scan_ev": 2.21, "correction_included_in_hse06_ev": 0.2, "bonds_of_the_added_Br": "Ta at 2.56, Ta at 2.93, Ta at 3.05 Å", "unpaired_electrons_tried_in_either_method": [0], "starts": {"HSE06": 1, "r²SCAN": 6}, "largest_force_ev_per_angstrom": 0.018, "relaxed_positions_of_atoms_that_moved_over_0.15_angstrom": {"O2": [3.18, 2.3, 7.26], "O3": [4.08, 4.74, 0.39], "O4": [5.82, 5.22, 5.25], "O8": [0.76, 1.02, 8.39], "O9": [0.69, 3.98, 7.91], "O10": [9.73, 7.72, 3.56], "O11": [3.41, 2.45, 1.66], "O12": [9.62, 8.09, 8.91], "O14": [8.56, 10.28, 9.3], "O15": [4.56, 8.96, 10.16], "O16": [3.33, 5.64, 3.18], "O20": [6.46, 5.03, 7.84], "O22": [9.81, 0.33, 7.11], "O23": [10.36, 3.06, 5.89], "O24": [3.68, 6.92, 5.4], "O25": [-0.16, 5.63, 4.96], "O26": [10.26, 3.63, 3.28], "O29": [0.25, 6.52, 7.42], "O30": [8.19, 2.08, 8.37], "O33": [7.59, 3.33, 5.46], "O34": [6.39, 9.77, 7.99], "O36": [0.63, 1.6, 3.03], "O37": [0.87, 6.02, 2.84], "O39": [1.45, 7.7, 5.02], "O42": [8.23, 9.27, 6.9], "O44": [2.18, 7.57, 9.24], "O47": [8.03, 6.47, 9.76], "O48": [4.73, 11.17, 6.8], "O50": [6.79, 3.87, 10.3], "O52": [1.43, 4.52, 0.56], "O53": [2.06, 4.59, 5.73], "O54": [5.64, 6.8, 11.18], "O61": [7.19, 8.84, 10.5], "O63": [3.45, 8.87, 7.24], "O64": [7.67, 9.52, 4.57], "O65": [10.54, -0.32, -0.33], "O68": [3.83, 5.45, 7.56], "O69": [5.73, 2.64, 7.57], "O70": [10.49, 9.98, 4.12], "O72": [10.68, 9.07, 6.55], "O73": [9.08, 4.39, 7.84], "O74": [6.01, 7.94, 6.08], "Ta79": [2.83, 3.29, 0.02], "Ta81": [2.58, 4.02, 7.59], "Ta83": [7.7, 8.34, 8.66], "Ta84": [10.05, 5.51, 3.38], "Ta86": [8.03, 0.26, 7.85], "Ta91": [6.44, 5.74, 9.77], "Ta92": [4.46, 6.03, 1.73], "Ta93": [7.4, 3.45, 7.28], "Ta96": [10.42, 2.06, 4.29], "Ta98": [10.65, 4.62, 6.92], "Ta100": [9.29, 8.84, 5.24], "Ta102": [1.96, 5.99, 4.5], "Br105": [8.6, 6.62, 6.31]}}, {"charge": "0", "unpaired_electrons": 1, "carriers": "some trapped elsewhere in the film", "lowest_of_the_charges_tried_at_fermi_levels": "above 4.10 eV and below 4.23 eV", "formation_energy_in_r2scan_ev": 5.52, "bonds_of_the_added_Br": "Ta at 2.60, Ta at 2.92, Ta at 2.97 Å", "atoms_with_most_spin": [{"atom": "Ta94", "spin": 0.37, "from_the_added_atom_angstrom": 5.0, "bonds": "O at 1.93, O at 1.98, O at 2.03, O at 2.04, O at 2.06, O at 2.07 Å"}, {"atom": "Ta100", "spin": 0.29, "from_the_added_atom_angstrom": 2.6, "bonds": "O at 1.89, O at 1.99, O at 2.00, O at 2.03, O at 2.08, Br at 2.60 Å"}], "unpaired_electrons_tried_in_either_method": [1], "starts": {"HSE06": 3, "r²SCAN": 13}, "largest_force_ev_per_angstrom": 0.036, "relaxed_positions_of_atoms_that_moved_over_0.15_angstrom": {"O3": [4.09, 4.72, 0.43], "O4": [5.82, 5.22, 5.26], "O8": [0.72, 0.97, 8.38], "O9": [0.69, 3.97, 7.9], "O10": [9.81, 7.62, 3.62], "O11": [3.38, 2.42, 1.67], "O12": [9.62, 8.11, 8.94], "O14": [8.56, 10.29, 9.31], "O15": [4.56, 8.95, 10.14], "O16": [3.37, 5.65, 3.2], "O19": [4.54, 2.24, 10.28], "O20": [6.45, 5.02, 7.85], "O21": [6.24, 0.73, 9.28], "O22": [9.8, 0.35, 7.03], "O23": [10.33, 3.05, 5.93], "O24": [3.69, 6.91, 5.42], "O25": [-0.15, 5.61, 5.0], "O29": [0.24, 6.5, 7.45], "O30": [8.19, 2.06, 8.37], "O33": [7.57, 3.32, 5.47], "O34": [6.39, 9.77, 7.99], "O35": [0.13, 6.72, 10.36], "O36": [0.63, 1.6, 3.04], "O37": [0.9, 5.92, 2.86], "O39": [1.45, 7.68, 4.99], "O42": [8.22, 9.3, 6.88], "O44": [2.18, 7.54, 9.23], "O47": [8.05, 6.46, 9.77], "O48": [4.71, 11.16, 6.82], "O50": [6.8, 3.86, 10.3], "O51": [0.42, 8.12, 1.51], "O52": [1.43, 4.51, 0.57], "O53": [2.1, 4.56, 5.73], "O54": [5.63, 6.79, 11.18], "O57": [3.18, 0.82, 3.83], "O60": [8.23, 5.37, 3.74], "O61": [7.19, 8.83, 10.49], "O63": [3.44, 8.86, 7.24], "O64": [7.61, 9.49, 4.57], "O65": [10.52, -0.3, -0.33], "O68": [3.83, 5.45, 7.58], "O69": [5.72, 2.63, 7.59], "O70": [10.6, 10.01, 4.19], "O72": [10.67, 9.05, 6.57], "O73": [9.05, 4.38, 7.88], "Ta79": [2.82, 3.28, 0.03], "Ta81": [2.57, 4.01, 7.61], "Ta83": [7.71, 8.35, 8.64], "Ta84": [10.07, 5.49, 3.42], "Ta86": [8.06, 0.24, 7.82], "Ta91": [6.45, 5.74, 9.77], "Ta92": [4.48, 6.03, 1.74], "Ta93": [7.39, 3.43, 7.3], "Ta96": [10.41, 2.03, 4.33], "Ta98": [10.61, 4.61, 6.95], "Ta100": [9.29, 8.84, 5.15], "Ta102": [1.98, 5.97, 4.51], "Br105": [8.6, 6.65, 6.37]}}, {"charge": "−1", "unpaired_electrons": 0, "carriers": "some trapped elsewhere in the film", "lowest_of_the_charges_tried_at_fermi_levels": "above 4.23 eV", "formation_energy_in_r2scan_ev": 8.97, "correction_included_in_hse06_ev": -0.08, "bonds_of_the_added_Br": "Ta at 2.62, Ta at 2.92, Ta at 2.96 Å", "trapped_pairs": [{"what": "a pair of electrons", "mainly_on": [{"atom": "Ta94", "share": 0.31, "from_the_added_atom_angstrom": 4.9, "bonds": "O at 1.97, O at 2.04, O at 2.04, O at 2.06, O at 2.06, O at 2.13 Å"}, {"atom": "Ta100", "share": 0.28, "from_the_added_atom_angstrom": 2.6, "bonds": "O at 1.91, O at 2.01, O at 2.01, O at 2.07, O at 2.17, Br at 2.62 Å"}]}], "other_minima": [{"uncorrected_energy_over_this_in_hse06_ev": 0.47, "unpaired_electrons": 2, "carriers": "some away from the defect"}], "unpaired_electrons_tried_in_either_method": [0, 2], "starts": {"HSE06": 2, "r²SCAN": 21}, "largest_force_ev_per_angstrom": 0.024, "relaxed_positions_of_atoms_that_moved_over_0.15_angstrom": {"O3": [4.08, 4.71, 0.44], "O4": [5.82, 5.23, 5.26], "O9": [0.67, 3.96, 7.89], "O10": [9.86, 7.54, 3.62], "O11": [3.35, 2.42, 1.68], "O12": [9.61, 8.14, 8.95], "O14": [8.54, 10.32, 9.31], "O15": [4.55, 8.93, 10.12], "O16": [3.38, 5.66, 3.2], "O19": [4.52, 2.26, 10.3], "O20": [6.45, 5.02, 7.85], "O21": [6.2, 0.73, 9.31], "O22": [9.8, 0.37, 6.96], "O23": [10.3, 3.05, 5.94], "O24": [3.68, 6.91, 5.43], "O25": [-0.14, 5.59, 5.01], "O29": [0.23, 6.5, 7.46], "O30": [8.18, 2.04, 8.36], "O33": [7.56, 3.31, 5.48], "O34": [6.39, 9.78, 7.99], "O35": [0.13, 6.76, 10.37], "O36": [0.61, 1.6, 3.03], "O37": [0.92, 5.86, 2.87], "O39": [1.46, 7.68, 4.97], "O42": [8.23, 9.33, 6.87], "O44": [2.18, 7.52, 9.21], "O47": [8.06, 6.45, 9.77], "O48": [4.68, 11.16, 6.81], "O50": [6.8, 3.86, 10.29], "O51": [0.43, 8.1, 1.58], "O52": [1.43, 4.53, 0.56], "O53": [2.13, 4.55, 5.73], "O54": [5.63, 6.78, 11.17], "O57": [3.2, 0.83, 3.86], "O60": [8.24, 5.35, 3.75], "O61": [7.19, 8.83, 10.48], "O63": [3.44, 8.85, 7.23], "O64": [7.56, 9.47, 4.56], "O65": [10.52, -0.3, -0.34], "O67": [6.02, 7.22, 8.49], "O68": [3.84, 5.44, 7.59], "O69": [5.7, 2.63, 7.6], "O70": [10.7, 10.02, 4.25], "O71": [1.94, 9.72, 10.84], "O72": [10.67, 9.03, 6.58], "O73": [9.03, 4.37, 7.89], "Ta79": [2.81, 3.28, 0.04], "Ta81": [2.57, 4.01, 7.62], "Ta83": [7.7, 8.37, 8.61], "Ta84": [10.08, 5.47, 3.42], "Ta86": [8.1, 0.23, 7.77], "Ta91": [6.47, 5.74, 9.77], "Ta92": [4.47, 6.03, 1.73], "Ta93": [7.38, 3.41, 7.3], "Ta94": [10.19, 9.2, 2.45], "Ta98": [10.59, 4.61, 6.95], "Ta100": [9.29, 8.82, 5.05], "Ta102": [1.98, 5.96, 4.51], "Br105": [8.6, 6.66, 6.37]}}]}